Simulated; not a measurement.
{"formula": "Ba3(BO3)As", "space_group": "P6_3/mmc", "property": "point defect", "of": {"defect": "As vacancy"}, "method": {"name": "DD-RSH-CAM supercell at one k-point, with the atoms held where r²SCAN left them after a search in PBEsol, and corrected for its size", "program": "VASP 6.6.1, with our DFT code for the band gap and the permittivities, and pydefect 0.10.1 for the correction", "known_error": "Seven anion vacancies' levels were 0.2 eV from measured ones on average."}, "notes": ["Charges from +3 to +1 were calculated, in a supercell of 48 atoms whose images lie 9.6 Å apart. There, at one mean-value k-point, away from Γ, VASP relaxed five defect structures with PBEsol, and then, with r²SCAN, the best at each charge that the defect held. A relaxation stops, often at its first step in the second functional, once it is predicted to gain under 4 meV more in the first or 8 meV in the second, and that gain is counted. One that runs out of steps may have up to 50 meV left. The size correction (after Kumagai and Oba) uses a static permittivity of 13.6 to 15.2 by axis.", "The remaining notes are on the crystal's structure and ground state.", "The gap in r²SCAN is typically 20 to 30% too narrow, by our tests."], "caution": "Some of these results are doubtful; see the notes after them.", "values": {"host_band_gap_eV": 2.87, "stable_charges": [2, 1, 0], "further_charges_may_be_stable": true, "transition_levels": [{"charges": "+2/+1", "above_valence_band_eV": 1.13, "below_conduction_band_eV": 1.74}, {"charges": "+1/0", "above_valence_band_eV": 2.81, "below_conduction_band_eV": 0.06, "kind": "shallow donor"}]}, "structure": {"cell": {"a": 5.534, "c": 13.914}, "sites": [["Ba", "2b", 0, 0, 0.25], ["Ba", "4f", "1/3", "2/3", 0.6021], ["B", "2c", "1/3", "2/3", 0.25], ["As", "2a", 0, 0, 0], ["O", "6h", 0.4782, 0.9564, 0.25]], "relaxed_in": "r²SCAN", "starting_structure": "a measured one from the Crystallography Open Database"}, "ground_state": {"method": "r²SCAN", "program": "our DFT code", "energy_above_hull_meV_per_atom": 0, "magnetic_order": "none"}, "notes_on_the_results": {"notes": ["VASP then ran DD-RSH-CAM on three of the defect's structures and on the perfect cell, with the atoms held. Those are the states that were stable in r²SCAN or might become so, and the hybrid hasn't tested any other charge. The valence-band top is the perfect cell's highest level, moved by r²SCAN's step from its k-point to the true top, and the gap of 2.9 eV is DD-RSH-CAM's by our DFT code. DD-RSH-CAM's share of exact exchange falls from 100% at short range to 21% at long range, which is the inverse of the crystal's electronic permittivity, and is half way between at 0.4 Å.", "As the Fermi level rises through the gap, the defect's charge goes from +2 to +1, then 0. (+2/+1) lies 1.13 eV above the valence-band top and 1.74 eV below the conduction-band bottom. (+1/0) is shallow: no supercell had that charge, and a hydrogen-like model with a calculated band mass of 0.94 free-electron masses binds it by roughly 0.064 eV. No negative state was found to be stable in the gap.", "Counting from the valence-band top, the study from r²SCAN's energies, in HSE06's gap of 2.3 eV, has (+2/+1) at 0.85 eV; (+1/0) shallow, about 0.064 eV from the conduction-band bottom by a hydrogen-like model. That puts (+2/+1) 1.45 eV below HSE06's conduction-band bottom.", "At a charge of +2, with one unpaired electron, its 8 nearest Ba (at first 3.49 Å away) move about 0.15 Å outwards. At a charge of +1, its 8 nearest Ba (at first 3.49 Å away) move about 0.1 Å outwards.", "No run was made at a charge of 0, so a deeper state there isn't ruled out. No run was made at a negative charge, since the search stops where PBEsol shows no level of the defect's own for more electrons, so such a state isn't ruled out.", "A shallow level's depth isn't the hybrid's own, since the model takes its mass and permittivity from the study in r²SCAN. In our tests on nine oxides of Zn, Cd or main-group metals, DD-RSH-CAM's gap was always wider than the measured one, by 0.7 eV on average. So this gap may be too wide, and levels may lie nearer one edge or both than is given."]}, "run_times": {"this_property": ["Our DFT code, r²SCAN DFPT permittivity and Born charges with their ground state (16 atoms, 50 k-points, further k-points of its own for the field's response): 34 s on 16 vCPUs (AMD EPYC).", "Our DFT code, RPA@r²SCAN dielectric matrix at one q-point with its ground state (16 atoms, 4 k-points, 1,539 empty bands, 150 eV screening cutoff): 44 s on 16 vCPUs (AMD EPYC).", "Our DFT code, DD-RSH-CAM single point (16 atoms, 32 k-points): 46 s on 16 vCPUs (AMD EPYC).", "Our DFT code, DD-RSH-CAM's screened stand-in single point with band energies (16 atoms, 32 k-points, bands at 1 k-point): 62 s on 16 vCPUs (AMD EPYC).", "Our DFT code, r²SCAN single point (16 atoms, 32 k-points): 8 s on 4 vCPUs (AMD EPYC).", "Our DFT code, HSE06 single point with band energies (16 atoms, 32 k-points, bands at 1 k-point): 52 s on 16 vCPUs (AMD EPYC).", "Our DFT code, r²SCAN single point with band energies (16 atoms, 81 k-points, bands at 4 k-points): 14 s on 4 vCPUs (AMD EPYC).", "Our DFT code, r²SCAN DFPT Γ-point phonons, permittivity and Born charges with their ground state (16 atoms, 50 k-points, further k-points of its own for the field's response): 59 s on 16 vCPUs (AMD EPYC).", "pydefect, finite-size charge corrections, 11 runs: 2 to 3 s each on 4 vCPUs, summing to 24 s.", "Its runs, timed or not, include those on the perfect crystal, and the semilocal search for the defect's structures."]}}